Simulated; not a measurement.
{"formula": "SnCl2", "space_group": "Pnma", "property": "an insulator's quasiparticle gap, as photoemission measures it", "method": {"name": "G₀W₀, starting from the crystal as relaxed in r²SCAN+rVV10", "program": "dft", "settings": {"start": "HSE06"}, "as_run": ["G₀W₀ from HSE06, by the DFT code, on the structure that r²SCAN+rVV10 relaxed in the DFT code, with the screening's full dependence on frequency and without spin–orbit coupling or phonons."], "by_quantity": ["band gap, least direct gap: G₀W₀ from HSE06"], "in_general": "One step of many-body perturbation theory corrects a starting functional's band edges for screened exchange and correlation. Excitons, phonons and spin–orbit coupling, which usually lower absorption edges, are left out. Started from r²SCAN it averaged 0.1 eV above 24 simple solids' measured gaps, and started from HSE06 0.3, scattering by 0.2. From r²SCAN, shallow filled d levels left gaps too narrow, by 1.4 eV in CuCl and 0.5 in ZnO, probably partly because our basis is incomplete. The DFT code calculates the quasiparticle levels. Our own scripts extrapolate them in plane waves and k-points, interpolate the corrections onto the crystal's denser bands, and for heavy atoms may estimate spin–orbit coupling from its effect in r²SCAN."}, "notes": ["G₀W₀ from HSE06, by the DFT code, on the structure that r²SCAN+rVV10 relaxed in the DFT code, with the screening's full dependence on frequency and without spin–orbit coupling or phonons."], "caution": "Some of these results are doubtful; see the notes after them.", "structure": {"cell": {"a": 7.828, "b": 4.315, "c": 9.305}, "sites": [["Sn", "4c", 0.2306, 0.25, 0.0708], ["Cl", "4c", 0.0226, 0.25, 0.848], ["Cl", "4c", 0.143, 0.25, 0.4222]], "relaxed_in": "r²SCAN+rVV10", "starting_structure": "a measured one from the Crystallography Open Database"}, "values": {"band_gap_by_G₀W₀_from_HSE06_in_eV": 4.99, "least_direct_gap_by_G₀W₀_from_HSE06_in_eV": 5.23, "excess_of_the_least_direct_gap_over_the_band_gap_by_G₀W₀_from_HSE06_in_eV": 0.24}, "notes_on_the_results": {"notes": ["Band gap by G₀W₀: 4.99 eV, indirect, from a point near k = (0, 0.33, 0) to the zone-boundary point k = (0.5, 0, 0.5). The least direct gap is 5.23 eV, at the zone-boundary point k = (0.5, 0, 0). Here k is in the reciprocal axes of the conventional cell.", "In HSE06, G₀W₀'s two edge states lie 3.91 eV apart. With bare exact exchange in place of HSE06's exchange and correlation they would lie 9.6 eV apart, so screening takes back 4.6 eV. The quasiparticles' weights Z are 0.80 at the top and 0.83 at the bottom.", "Convergence: 20 k-points, with the screening and the empty bands cut off at 100 eV, give an unconverged 4.70 eV. Extrapolating the mesh, from 8 and 20 points, changes that by +0.01 eV. Extrapolating the basis, by runs with harder PAW files and cutoffs of up to 260 eV on a coarser mesh, from r²SCAN, and by a remainder that is fitted to higher cutoffs in small cells, changes it by +0.28 eV. An edge lies between the mesh's points, where the correction is interpolated. The numerical error is about ±0.07 eV, mostly from the basis.", "Spin–orbit coupling narrows r²SCAN's gap by 0.06 eV."], "on_the_method": {"caveats": ["An edge lies between the mesh's points, where the correction is interpolated. The numerical error is about ±0.07 eV, mostly from the basis."], "uncertainty_of_the_calculation": {"band gap": "0.07 eV"}}}, "run_times": {"this_calculation": ["G₀W₀@HSE06 quasiparticle energies with their ground state (12 atoms, 8 k-points, 770 bands, 100 eV screening cutoff): 52 min on 4 vCPUs (AMD EPYC).", "G₀W₀@HSE06 quasiparticle energies with their ground state (12 atoms, 20 k-points, 770 bands, 100 eV screening cutoff): 7.5 min on 16 vCPUs (AMD EPYC).", "G₀W₀@r²SCAN quasiparticle energies with their ground state, 3 runs (12 atoms, 2 k-points): from 63 s (770 bands, 100 eV screening cutoff) to 9.5 min (1,585 bands, 165 eV screening cutoff) on 4 vCPUs (AMD EPYC), summing to 12 min.", "G₀W₀@r²SCAN quasiparticle energies with their ground state (12 atoms, 2 k-points, 3,064 bands, 260 eV screening cutoff): 14 min on 16 vCPUs (Intel Xeon).", "r²SCAN+rVV10 single point with band energies (12 atoms, 36 k-points, bands at 8 k-points): 15 s on 4 vCPUs (AMD EPYC).", "r²SCAN single point, 2 runs (12 atoms): 7 s (36 k-points) and 16 s (126 k-points) on 4 vCPUs.", "r²SCAN single point with band energies (12 atoms, 36 k-points, bands at 69 k-points): 5 s on 16 vCPUs (AMD EPYC).", "r²SCAN single point with band energies, 5 runs (12 atoms, 36 k-points): from 7 s (bands at 10 k-points) to 13 s (bands at 32 k-points) on 4 vCPUs (AMD EPYC), summing to 47 s.", "r²SCAN+SOC single point with band energies (12 atoms, 36 k-points, with a search for the band edges over many further k-points): 2.6 min on 16 vCPUs (AMD EPYC).", "Together these used 11 vCPU-hours."]}}